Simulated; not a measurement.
{"formula": "BaCa2CdBr8", "space_group": "P2/m", "property": "effective masses", "method": {"name": "r²SCAN+rVV10 without spin–orbit coupling or phonons, as the bare bands' conductivity masses, averaged over each edge's carriers at 300 K", "program": "The DFT code and BoltzTraP2 26.3.1", "known_error": "We have no test on bands as narrow as its holes', whose masses depend strongly on the functional, and whose real carriers often hop as small polarons, while in our tests the electrons' masses of 12 semiconductors were 8% off HSE06's."}, "notes": ["A carrier's mass is the harmonic mean over directions.", "The distance to the next band is the least at one k-point, among the states within 0.1 eV of the edge.", "The remaining notes are on the crystal's structure and ground state.", "The gap of a halide in r²SCAN+rVV10 is typically 25 to 35% too narrow, by our tests."], "values": {"electron_mass_mₑ": 0.6, "electron_masses_by_direction_mₑ": {"at 15° from [10−1]": 0.56, "along b": 0.58, "at 13° from [101]": 0.66}, "electron_density_of_states_mass_mₑ": 0.57, "effective_density_of_conduction_states_at_300_K_per_cm3": 1.1e+19, "conduction_bottom_at": "Γ", "distance_to_the_next_conduction_band_eV": 1.43, "hole_mass_mₑ": 5.6, "hole_masses_by_direction_mₑ": {"at 6° from [101]": 2.8, "along b": 11, "at 9° from [10−1]": 12}, "hole_density_of_states_mass_mₑ": 8.2, "effective_density_of_valence_states_at_300_K_per_cm3": 5.9e+20, "valence_top_at": "Γ", "distance_to_the_next_valence_band_eV": 0.06}, "structure": {"cell": {"a": 6.621, "b": 8.826, "c": 6.898, "beta": 90.74}, "sites": [["Ba", "1a", 0, 0, 0], ["Ca", "2l", 0.5, 0.2625, 0.5], ["Cd", "1b", 0, 0.5, 0], ["Br", "2m", 0.2663, 0, 0.6235], ["Br", "2n", 0.2476, 0.5, 0.6601], ["Br", "4o", 0.2526, 0.2813, 0.1531]], "relaxed_in": "r²SCAN+rVV10", "starting_structure": "a calculated one from the Alexandria database"}, "ground_state": {"method": "r²SCAN+rVV10", "program": "dft", "energy_above_hull_meV_per_atom": 69, "magnetic_order": "none"}, "run_times": {"this_property": ["r²SCAN+rVV10 single point with band energies, 5 runs (12 atoms, 24 k-points): from 8 s (bands at 117 k-points) to 29 s (bands at 290 k-points) on 16 vCPUs, summing to 79 s.", "BoltzTraP2, band interpolation and Boltzmann transport (12 atoms, 7 bands, 419 irreducible k-points): 7 s on 4 vCPUs (Intel Xeon).", "Together these used 22 vCPU-minutes."]}}